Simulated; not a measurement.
{"formula": "Zr", "space_group": "P6_3/mmc", "property": "relaxed structure and ground state", "method": {"name": "r²SCAN", "program": "dft", "in_general": "The crystal is relaxed with density functional theory in a plane-wave PAW code, using r²SCAN, a meta-GGA functional, with spin. DFT starts from a learned potential's guess (PET-MAD or PET-OMat) where that lies near the starting structure, and from the starting structure too where the guess goes far. A few collinear magnetic orders are tried wherever a moment survives, and the relaxation keeps the starting symmetry unless such an order lowers it. All this is at 0 K, for perfectly ordered crystals, without zero-point energy, spin–orbit coupling, a Hubbard U or long-range dispersion forces."}, "structure": {"cell": {"a": 3.246, "c": 5.153}, "sites": [["Zr", "2c", "1/3", "2/3", 0.25]], "relaxed_in": "r²SCAN", "starting_structure": "a measured one from the Crystallography Open Database", "before_relaxation": {"space_group": "P6_3/mmc", "cell": {"a": 3.232, "c": 5.147}, "sites": [["Zr", "2c", "1/3", "2/3", 0.25]]}}, "values": {"volume_Å3_per_atom": 23.5, "density_g_per_cm3": 6.45, "formation_energy_eV_per_atom": 0.012, "cohesive_energy_eV_per_atom": 5.68, "band_gap_eV": 0.0, "magnetic_order": "none"}, "measured": ["Measured at an unlisted temperature: a = 3.232 Å and c = 5.147 Å (Wyckoff, Crystal Structures, volume 1, 1963; COD 9008523). The relaxed volume is 1.0% larger."], "notes_on_the_results": {"notes": ["Relaxed Zr: space group P6_3/mmc, 2 atoms in the primitive cell, 23.50 Å³ per atom, 6.45 g/cm³", "Neighbours: Zr has 12 Zr (6 at 3.19 and 6 at 3.25 Å) [anticuboctahedron].", "Formation energy: 0.012 eV per atom, from ω-Zr (space group P6/mmm, lower in r²SCAN than its usual form).", "Magnetism: no moments. No lower state came from starting with parallel spins.", "Band gap (r²SCAN): none, so it is a metal. The density of states at the Fermi level, averaged over about 0.1 eV, is 0.76 per eV per atom."]}, "run_times": {"this_calculation": ["r²SCAN single point, 3 runs (2 atoms): from 2 s (245 k-points, spin-polarised) to 19 s (1,352 k-points, spin-polarised, light settings) on 4 vCPUs, summing to 24 s.", "r²SCAN relaxation, 2 runs (2 atoms): 10 s (2,250 k-points, 5 steps) and 39 s (5,200 k-points, 4 steps) on 4 vCPUs.", "r²SCAN single point with band energies (2 atoms, 1,152 k-points, bands at 326 k-points): 5 s on 4 vCPUs (AMD EPYC).", "Together these used 5.2 vCPU-minutes."]}}